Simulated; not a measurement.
{"title": "Dissociative adsorption, on bare Pt(111): SiHMe₃ dissociates at its bond to H", "sort": "dissociative adsorption", "process": "Steps of this sort occur in chemical vapour and atomic layer deposition. These molecules and this surface are one of many combinations that were calculated for comparison, and need not be a working process.", "equation": "SiHMe₃ → SiMe₃* + H*", "notation": "A star marks what is bound to the surface. Me is methyl.", "surface": "bare Pt(111)", "molecules": ["SiHMe₃, trimethylsilane"], "series": [{"series": "on several surfaces: SiHMe₃ dissociates at its bond to H", "what_changes": "the surface", "here": "bare Pt(111)"}, {"series": "on bare Pt(111): SiMe₃L dissociates at its bond to L", "what_changes": "the ligand L", "here": "H"}, {"series": "on bare Pt(111): a precursor of Si dissociates at its bond to H", "what_changes": "the rest of the precursor", "here": "SiHMe₃"}], "method": {"slab": "The slab was cut from the bulk crystal, with 4 atomic layers. The lowest 2 are held at the bulk's places. The cell has r²SCAN+rVV10's own lattice constants. For this record DFT relaxed all but the 32 held atoms of the slab's 64 (Pt₆₄), in a periodic cell of 11.10 by 11.10 Å at 120° (1.07 nm²) that is 27.5 Å high.", "dft": "Plane-wave PAW DFT in our DFT code, with a cutoff of 570 eV (around which the plane waves fade out), a 3×3 mesh of k-points centred on Γ, Gaussian smearing of 0.2 eV and a dipole correction. Each gas is one molecule in a box, at the same cutoff. Structures were converged on r²SCAN+rVV10's own forces, to 0.03 eV/Å unless a doubt says otherwise, by our optimiser, in which a learned potential only chooses the next point. Each energy is then a single point with a search for lower electronic states, magnetic ones included. The values in rev-vdW-DF2 and RPBE are such single points on r²SCAN+rVV10's structures, and not those methods' own minima or saddles. RPBE has no dispersion term, so can put a state that dispersion binds, as it does a large adsorbed molecule, far too high.", "search": "Paths were searched with the potential PET-MAD (PET-MAD-S 1.6, learned from r²SCAN without spin), with D3(BJ) added. From 3 choices of reacting atoms it relaxed 160 poses with the bonds half made, tried to climb from 32 of them to saddles, and drove the bonds from 20 other starts, and found 20 paths, repeats included. The choices were of these sorts: over one Pt atom; with the molecule's Si brought to a Pt atom bonded to nine Pt, and its H to a Pt atom bonded to nine Pt; with only the ligand brought to a Pt atom bonded to nine Pt. A second learned potential made 90 further searches for saddles and relaxed 200 poses of the adsorbed gas. One of the lowest paths was then tried in DFT. A lower path, or another reaction altogether, may exist. Any barrier between the gas and the path's start wasn't searched for in DFT.", "zero_point_terms": "They are harmonic, from the vibrations of 15 atoms at and around the reacting bonds, with all the others held. Each is for r²SCAN+rVV10's own states, and needn't suit a method whose value is between others."}, "known_errors": ["This sort of step missed our check against measurements. Against 10 barriers from the gas to the dissociation of H₂, CH₄ and NH₃ on elemental metals, derived from experiments, r²SCAN+rVV10 was off by 0.34 eV on average (55% of their mean size), and too low in 9. Of 24 differences over 0.3 eV between those cases, r²SCAN+rVV10 had the right sign in 24, and was off by 0.26 eV (35%) on average. Most of the references are for a rigid face, where ours relaxes. That of H₂ on Ru is on the way in from the gas, where ours is a later saddle. No precursor was checked.", "In 97 random steps of this kind, searched with one potential, a second search with twice the tries found a path more than 0.1 eV lower, or one with no barrier, in 16, where barriers averaged 0.9 eV. Three slower ones hadn't ended, and neither search can find a mechanism that wasn't among its routes.", "On our structures, mostly of non-metals, VASP's single points repeated 133 of r²SCAN+rVV10's barriers to 0.008 eV on average (1% of their mean size), and 159 reaction energies to 0.012 eV (1%). A finer k-mesh moved such values by under 0.01 eV on average (under 1%), and by 0.17 eV at most.", "Energies are electronic ones, extrapolated to no smearing, with no zero-point, thermal or entropy terms and no spin–orbit coupling. They hold for this slab and coverage, and the slab's size wasn't varied for this case."], "doubts": ["Some of these results are doubtful; see the notes after them."], "reacting_bonds": {"site_and_mechanism": "with only the ligand brought to a Pt atom bonded to nine Pt", "bonds_to_break": ["Si65–H66"], "pairs_that_the_search_drew_together": ["H66–Pt60"]}, "outcome": "No barrier was found along this path. DFT followed it downhill to the reacted state. It starts 0.34 eV below the reactants apart, with the gas's nearest atom 3.2 Å from one of the surface's.", "values": [{"quantity": "barrier from the path's start to its end", "definition": "No saddle was found, in r²SCAN+rVV10. The other methods didn't test that.", "eV": {"r²SCAN+rVV10": 0.0}}, {"quantity": "reaction energy", "definition": "The energy of the path's end less that of the reactants apart. It's negative where the step releases energy. The product is the minimum in which this path ends, and may not be the lowest.", "eV": {"r²SCAN+rVV10": -2.29, "rev-vdW-DF2": -1.91, "RPBE": -0.73}, "agreement": "The slab's 2 methods with dispersion agree on the sign, and span 0.38 eV, or 17% of r²SCAN+rVV10's value. RPBE, without dispersion, has the same sign as r²SCAN+rVV10.", "zero_point_term_to_add_eV": {"r²SCAN+rVV10": -0.06}}, {"quantity": "reaction energy to the lowest product found", "definition": "The same equation's energy, to the lowest product of a separate search over sites and conformers, which a learned potential proposed and DFT relaxed. No path to that product was calculated. This case's series take this value. Its route or site, before it relaxed: with only the ligand brought to a Pt atom bonded to nine Pt. In it Si65 is bonded to C67, C75, C71 and Pt60; H66 is bonded to Pt49, Pt64 and Pt61.", "eV": {"r²SCAN+rVV10": -2.39, "rev-vdW-DF2": -2.01, "RPBE": -0.81}, "agreement": "The slab's 2 methods with dispersion agree on the sign, and span 0.38 eV, or 16% of r²SCAN+rVV10's value. RPBE, without dispersion, has the same sign as r²SCAN+rVV10."}], "states": {"about": "All of these are r²SCAN+rVV10's, unless a key names another method. An atom's number is its place in the cell, and a bonded neighbour is any atom within about 1.3 times the sum of the covalent radii, which at a saddle can be a mere contact. Energies count from the surface before the step, with any arriving gas far away. Where a molecule has no bound empty level, its LUMO is a state of its box. A d band's centre is taken from 10 eV below the Fermi level to 5 eV above. The dipole is the whole cell's, and is positive where its positive end is on top.", "in_order": [{"state": "the surface before the step", "is": "a minimum", "bonded_neighbours_Å": {"Pt60": "9 Pt at 2.77 to 2.79"}, "bader_charges_e": {"Pt60": -0.05}, "work_function_eV": 5.82, "d_band_centres_from_the_fermi_level_eV": {"Pt60": -2.43}, "dipole_e_Å": 0.0}, {"state": "the arriving gas", "is": "a molecule of SiC₃H₁₀", "lengths_Å": {"Si65–H66": 1.49}, "bonded_neighbours_Å": {"Si65": "H66 1.49, C71 1.87, C75 1.87, C67 1.87", "H66": "Si65 1.49"}, "bader_charges_e": {"Si65": 2.9, "H66": -0.72}, "homo_lumo_gap_eV": {"r²SCAN+rVV10": 7.37}}, {"state": "the path's start", "is": "no minimum, but the point from which DFT's free relaxation began, as the potential's search placed it", "energy_eV": -0.34, "lengths_Å": {"Si65–H66": 1.5, "H66–Pt60": 3.16}}, {"state": "the path's end", "is": "a minimum", "energy_eV": -2.29, "lengths_Å": {"Si65–H66": 2.73, "H66–Pt60": 1.88}, "bonded_neighbours_Å": {"Pt60": "H66 1.88, Si65 2.37, 9 Pt at 2.74 to 2.97", "Si65": "C71 1.87, C67 1.87, C75 1.87, Pt60 2.37", "H66": "Pt59 1.82, Pt64 1.82, Pt60 1.88"}, "bader_charges_e": {"Pt60": -0.48, "Si65": 2.78, "H66": -0.06, "sum over the atoms from the gas": 0.6}, "work_function_eV": 5.14, "dipole_e_Å": 0.39, "other_bonds_since_the_reactants": "Pt59–H66, Pt60–Si65 and Pt64–H66 formed"}]}, "structures": {"about": "Positions in Å of the reacting groups and the atoms that hold them, with the vacuum along +z. The slab is periodic in its plane, so two bonded atoms may be printed a cell apart. The minima and saddles are r²SCAN+rVV10's.", "the path's start": "Pt59 8.33 1.61 12.79; Pt60 6.94 4.01 12.81; Pt64 9.72 4.01 12.79; Si65 6.24 4.73 17.24; H66 6.39 4.03 15.92; C67 6.17 3.46 18.61; H68 5.32 2.79 18.51; H69 6.08 3.95 19.58; H70 7.08 2.85 18.64; C71 4.66 5.73 17.22; H72 3.78 5.09 17.08; H73 4.66 6.48 16.42; H74 4.53 6.26 18.17; C75 7.72 5.85 17.50; H76 7.79 6.61 16.71; H77 7.64 6.38 18.45; H78 8.65 5.29 17.51", "the path's end": "Pt59 8.32 1.55 12.83; Pt60 6.86 4.05 13.04; Pt64 9.76 4.03 12.83; Si65 6.56 4.23 15.38; H66 8.39 3.16 13.67; C67 6.40 2.49 16.06; H68 5.51 1.99 15.68; H69 6.31 2.55 17.16; H70 7.27 1.88 15.82; C71 5.05 5.22 15.90; H72 4.12 4.76 15.56; H73 5.08 6.25 15.54; H74 5.04 5.24 17.00; C75 8.08 5.06 16.08; H76 8.20 6.08 15.69; H77 7.98 5.13 17.17; H78 8.99 4.51 15.85"}, "notes_on_the_results": {"doubts": ["The program warned of the electronic state or energy of the lowest product (unconfirmed nonmagnetic state).", "The program warned of the electronic state or energy of the surface before the step (unconfirmed nonmagnetic state).", "The program warned of the electronic state or energy of the path's start (unconfirmed nonmagnetic state).", "The program warned of the electronic state or energy of the path's end (unconfirmed nonmagnetic state)."]}, "run_times": ["search for the step's paths with the learned potential PET-MAD and D3(BJ) (78 atoms): 975 s on 16 vCPUs (AMD EPYC).", "first guesses at the step's saddles with the learned potential PET-MAD and D3(BJ) (78 atoms): 164 s on 16 vCPUs (Intel Xeon).", "searches for saddles and their ends with a learned potential, and not DFT, 2 runs (78 atoms): 7 to 12 s each on one shared H100.", "relaxations with a learned potential, and not DFT, 2 runs (78 atoms): 18 to 42 s each on one shared H100.", "checks of the proposed structures with the learned potential PET-MAD and D3(BJ), 2 runs (78 atoms): 18 to 56 s each on 8 vCPUs (AMD EPYC, Intel Xeon).", "r²SCAN+rVV10 relaxation in our DFT code, with the learned potential PET-MAD choosing the steps, 5 runs (64 to 78 atoms): 159 to 483 s each on 16 vCPUs (AMD EPYC, Intel Xeon).", "r²SCAN+rVV10 single point in our DFT code, with a search for lower electronic states, 7 runs (64 to 78 atoms): 1,973 to 4,735 s each on 16 vCPUs (AMD EPYC, AMD EPYC 9755, Intel Xeon).", "r²SCAN+rVV10 relaxation of a molecule in our DFT code, with the learned potential PET-MAD choosing the steps (14 atoms): 64 s on 8 vCPUs (AMD EPYC 9755).", "r²SCAN+rVV10 single point of a molecule in our DFT code, with a search for lower electronic states (14 atoms): 84 s on 8 vCPUs (AMD EPYC 9755).", "r²SCAN+rVV10 search for saddles and their ends in our DFT code, with the learned potential PET-MAD choosing the steps (78 atoms): 1,694 s on 16 vCPUs (Intel Xeon).", "search for the lowest product with the learned potential PET-MAD and D3(BJ) (78 atoms): 272 s on 16 vCPUs (AMD EPYC).", "rev-vdW-DF2 single point in our DFT code, with a search for lower electronic states, 3 runs (64 to 78 atoms): 528 to 1,070 s each on 16 vCPUs (AMD EPYC, Intel Xeon).", "RPBE single point in our DFT code, with a search for lower electronic states, 3 runs (64 to 78 atoms): 494 to 568 s each on 16 vCPUs (AMD EPYC).", "rev-vdW-DF2 single point of a molecule in our DFT code, with a search for lower electronic states (14 atoms): 53 s on 8 vCPUs (Intel Xeon).", "RPBE single point of a molecule in our DFT code, with a search for lower electronic states (14 atoms): 27 s on 8 vCPUs (Intel Xeon).", "r²SCAN+rVV10 force constants by finite differences in our DFT code, 2 runs (64 to 78 atoms): 254 to 8,502 s each on 16 vCPUs (AMD EPYC, Intel Xeon).", "r²SCAN+rVV10 force constants by finite differences in our DFT code (14 atoms): 813 s on 8 vCPUs (Intel Xeon)."]}